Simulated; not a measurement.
{"formula": "Sr8Mn2FeN8", "space_group": "C2/m", "property": "Bader charges", "method": {"name": "r²SCAN, with Bader's analysis of the density", "program": "our DFT code", "known_error": "In our tests on over 100 crystals, our DFT code's and VASP's mean charges of an element differed by 0.01 e in the median, and by about 0.3 e at most, in perchlorates, where our DFT code's match a calculation with all the electrons."}, "notes": ["Sites are numbered by element in the order of the structure's list, and are given only where an element's atoms differ by 0.05 e or more.", "A Bader charge is not an oxidation state: in a salt it's usually smaller, and in an alloy it also counts how the atoms share the space.", "Our own script averages the atoms' charges, and gives any maximum of the density on a bond between two like atoms of a non-metal or metalloid to those atoms.", "Electrons between the atoms, as in an electride, count as an atom's unless the density has a maximum there.", "The remaining notes are on the crystal's structure and ground state.", "r²SCAN can give a metal moments that are too large, or that the real one lacks, and can choose the wrong order."], "caution": "The crystal's structure or ground state is in some doubt; see the notes after the results.", "structure": {"cell": {"a": 18.745, "b": 5.308, "c": 7.527, "beta": 106.21}, "sites": [["Sr", "4i", 0.0964, 0, 0.4667], ["Sr", "4i", 0.1667, 0, 0.9667], ["Sr", "4i", 0.3008, 0, 0.6929], ["Sr", "4i", 0.472, 0, 0.2446], ["Mn", "4i", 0.3122, 0, 0.2929], ["Fe", "2a", 0, 0, 0], ["N", "4i", 0.0251, 0, 0.7825], ["N", "4i", 0.2247, 0, 0.3289], ["N", "4i", 0.3225, 0, 0.075], ["N", "4i", 0.3923, 0, 0.4864]], "relaxed_in": "r²SCAN", "starting_structure": "a calculated one from the Materials Project"}, "values": {"mean_charges_e": {"Sr": 1.43, "Mn": 0.87, "Fe": 0.1, "N": -1.66}, "charges_of_unlike_sites_e": {"N1": -1.79, "N2": -1.62, "N3": -1.56, "N4": -1.68}, "mean_basin_volumes_Å3": {"Sr": 19.0, "Mn": 14.9, "Fe": 29.9, "N": 18.5}}, "ground_state": {"method": "r²SCAN", "program": "our DFT code", "energy_above_hull_meV_per_atom": 0, "magnetic_order": "ferrimagnetic", "kind_of_order_is_decided_in_this_method": false}, "notes_on_the_results": {"notes": ["The remaining notes are on the crystal's structure and ground state.", "The magnetic order is undecided, since the lowest states are too close to rank with confidence.", "Without a U, r²SCAN may turn an insulating nitride with moments into a metal: in our tests HSE06 opened a gap of over 0.3 eV in 12 of 40 such metals."]}, "run_times": {"this_property": ["Our DFT code, r²SCAN single point with Bader charges (19 atoms, 288 k-points, spin-polarised): 53 s on 16 vCPUs (AMD EPYC)."]}}